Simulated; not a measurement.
{"formula": "MgPt", "space_group": "P4/mmm", "property": "optical response and colour of a metal", "method": {"name": "r²SCAN", "program": "dft", "known_error": "In our tests on 21 metals, its reflectance near 633 nm missed the measured one by 4 percentage points in the median, but by 19 to 28 in copper, TiN and AuAl₂, and in an earlier test by 38 in VN."}, "notes": ["The spectrum is that of independent particles, without local fields or spin–orbit coupling. The free electrons' damping isn't calculated, but taken as 0.1 eV. The transitions between bands are smeared by 0.1 eV, and their lifetimes, which would smooth peaks and dips, are left out.", "A reflectance is a flat surface's at normal incidence, and the colour is that of its mirror reflection in daylight. They and ε are means over polarisations. The film is free-standing and has that mean ε, and the sunlight is AM1.5G. The sphere is far smaller than the wavelength, and a value for a range is a mean over photon energy.", "The lowest plasmon is taken as the first energy at which ε₁ rises through zero with an ε₂ under 2, or under 5 if that zero is sharp. The strongest peak of energy loss can lie far higher. Over 8 eV ε₁ often grazes zero, so the plasmon can be many eV wide, and another zero could have counted. Its energy hasn't been tested against measurement."], "structure": {"cell": {"a": 2.975, "c": 3.492}, "sites": [["Mg", "1a", 0, 0, 0], ["Pt", "1d", 0.5, 0.5, 0.5]], "relaxed_in": "r²SCAN", "starting_structure": "a calculated one from the Open Quantum Materials Database"}, "values": {"unscreened_plasma_energy_of_free_electrons_eV": 7.3, "least_unscreened_plasma_energy_over_polarisations_eV": 6.83, "polarisation_of_plasmon_and_onset": "along c", "lowest_plasmon_eV": 15.78, "interband_onset_eV": null, "reflectance_percent": {"450 nm": 61, "550 nm": 61, "633 nm": 64, "650 nm": 64}, "permittivity_at_633_nm": {"ε1": -9.6, "ε2": 18}, "interband_ε2": {"0.5 eV": 7.8, "0.75 eV": 10, "1 eV": 17, "1.25 eV": 21, "1.5 eV": 21, "2 eV": 17, "3 eV": 9.9, "5 eV": 4.7}, "plasmonic_quality_−ε1/ε2_at_633_nm": 0.53, "colour_CIELAB": {"L*": 83, "a*": 1, "b*": 1, "C*": 2}, "sunlight_absorbed_by_an_opaque_piece_percent": 31, "daylight_through_a_10_nm_film_percent": 26, "width_of_hyperbolic_range_eV": 0.0, "absorption_of_a_small_sphere_in_water_um2_per_um3": {"400 to 700 nm": 18, "700 to 1350 nm": 4.9}, "mean_interband_ε2_from_800_to_2500_nm": 16}, "ground_state": {"method": "r²SCAN", "program": "dft", "energy_above_hull_meV_per_atom": 0, "magnetic_order": "none"}, "notes_on_the_results": {"notes": ["The free electrons' plasma energy is 7.30 eV (6.8 across c and 8.2 along c). The plasmon is given for light polarised along c, where the crystal conducts best. That polarisation's ε₁ first rises through zero at 6.55 eV, but with an ε₂ of 3.0 that is too damped to count as a plasmon. With such a loss a zero counts only if its width is under a fifth of its energy, and this one's width is 3.28 eV. The lowest zero that is sharp, or has little loss, is the plasmon at 15.78 eV.", "Up to 8 eV, the mean ε₂ of the transitions between bands has a local peak of 21 at 1.4 eV. For light polarised along c, the ε₂ of the transitions between bands is already over 1 at 0.3 eV, the lowest energy that is looked at, so no onset is given. A clear window, in which it stays under 1 just above the plasmon, is looked for only where the plasmon lies under 5 eV.", "At 633 nm, depending on the polarisation, it reflects 62% across c and 69% along c, a contrast of 7 points.", "The absorption of a small sphere of it in water has no strong, clear peak between 0.5 and 5 eV, but rises to 90 μm² per μm³ by 5 eV. The sphere's plasmon needs ε₁ near −3.5 and a small ε₂.", "From 6.55 eV to 7.74 eV, ε₁ is negative for one polarisation and positive for another. But to count as hyperbolic it has to be larger in size than ε₂ in both, and no such range is 0.05 eV wide. Within that stretch it comes nearest at 7.00 eV, where ε is −0.47 + 3.3i across c and 0.44 + 3.1i along c."]}, "run_times": {"this_property": ["r²SCAN single point with independent-particle optics (2 atoms, 1,800 k-points, 900-point k-mesh for the optics, 31 bands, k·p interpolation between the k-points): 24 s on 4 vCPUs (AMD EPYC)."]}}